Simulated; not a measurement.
{"material": "amorphous As₂₄Ga₁₄Sb₁₄Se₄₈", "family": "infrared chalcogenide glasses", "design": {"base": "Se", "second": "Ga", "second_percent": 14, "third": "As", "third_percent": 24, "fourth": "Sb", "fourth_percent": 14}, "nominal_atomic_percent": {"As": 24.0, "Ga": 14.0, "Sb": 14.0, "Se": 48.0}, "method": "One cell of this glass, which learned potentials quenched from the melt and DFT then relaxed. One cell's values scatter about the glass's. The melts were cooled under a load, which was chosen to bring six trial glasses near their measured densities. So fast a quench leaves more disorder than a real glass has, and the composition may really crystallise or unmix. VASP then calculated the cells in r²SCAN+rVV10 at one k-point, without spin. A learned potential proposes how the ions follow a strain or a field, and directions in which it slides are pinned. That can leave one cell's modulus a fifth too high. The moduli are Voigt's averages, an upper bound. Neighbours are counted within 0.4 Å of the sum of their covalent radii but not across four-membered rings, and their means are over the atoms. The mean bond length averages each kind of bond's median. The formation energy is from the elements' crystals and molecules, with no correction. The electrons' responses are plain r²SCAN's. The spectrum is of independent electrons on a finer mesh, with the empty bands raised by HSE06's shift. Tauc's line is fitted where α is 100,000 to 400,000 per cm. The index is at 1550 nm, from that spectrum alone. The index leaves out the defects' absorption, below the Tauc gap or under 0.25 eV in r²SCAN. A nearly gapless cell's index can be a fifth from the others'.", "check_against_measurements": {"summary": "Against measurements on chalcogenide films and glasses, this method's mean error, and its root-mean-square error in a change, were: density 3% low and 4% (32 cases, and 1 with no value); Young's modulus 14% low and 20% (32 cases); index 7% high and 11% (18 cases); dielectric constant κ 4% high and 24% (8 cases, and 2 with no value); Tauc gap 22% low and 29% (27 cases). Over amorphous materials of all sorts, they were 1% high and 2% for 50 bond lengths, and 1% high and 13% for 53 coordination numbers. Between like materials the Tauc gap did no better than predicting no change. There were too few cases to judge dielectric constant κ. No formation energy or thermal conductivity was compared.", "properties": {"density": {"bar": "met", "least_change_taken_as_resolved": "10%"}, "Young's modulus": {"bar": "missed, with an error in a change of 20%, against a bar of 13% and 44% for predicting no change", "least_change_taken_as_resolved": "22%"}, "refractive index": {"bar": "missed, with an error in a change of 11%, against a bar of 3.5% and 22% for predicting no change", "least_change_taken_as_resolved": "13%"}, "mean bond length": {"bar": "missed, with an error in a change of 2.7% among films, against a bar of 2% and 22% for predicting no change", "least_change_taken_as_resolved": "4%"}, "mean coordination number": {"bar": "missed, with an error in a change of 13% (15% among films), against a bar of 10% and 69% for predicting no change", "least_change_taken_as_resolved": "17%"}}, "failed": {"Tauc gap, between like materials": "an error in a change of 29%, against a bar of 9% and 24% for predicting no change"}}, "atoms_in_the_cell": {"As": 24, "Ga": 14, "Sb": 14, "Se": 48}, "density_g_per_cm3": 4.806, "youngs_modulus_gpa": 22.943, "mean_coordination": 2.84, "mean_bond_length_angstrom": 2.513, "formation_energy_ev_per_atom": -0.236, "static_dielectric_constant": 18.392, "refractive_index": 3.155, "tauc_gap_ev": 1.295, "bulk_modulus_gpa": 19.308, "shear_modulus_gpa": 8.811, "electronic_dielectric_constant": 9.692, "hse06_gap_between_levels_at_gamma_ev": 0.775, "failures": [], "structure_from_the_learned_potential": {"cubic_cell_side_angstrom": 14.051, "positions_angstrom": {"As": [[7.139, 11.925, 6.183], [10.791, 9.101, 10.737], [11.07, 10.52, 8.721], [2.421, 2.767, 12.434], [4.095, 6.182, 12.235], [11.962, 13.685, 4.198], [12.191, 2.044, 4.612], [13.668, 0.454, 7.509], [0.098, 1.787, 12.607], [12.579, 10.312, 11.853], [8.777, 10.388, 11.401], [12.606, 8.899, 7.559], [0.373, 1.329, 5.374], [2.073, 4.956, 9.178], [4.898, 4.87, 0.238], [12.004, 12.946, 6.538], [0.234, 4.647, 7.544], [1.538, 3.439, 5.921], [4.039, 7.917, 2.78], [2.384, 3.69, 2.966], [1.861, 5.107, 11.759], [2.225, 7.342, 8.512], [3.379, 3.017, 0.722], [9.191, 5.299, 6.245]], "Ga": [[10.943, 7.074, 0.184], [2.45, 9.703, 6.316], [13.331, 4.949, 2.674], [6.582, 13.482, 9.522], [12.332, 9.395, 1.552], [3.814, 9.749, 10.134], [1.914, 12.967, 13.861], [9.515, 6.028, 8.555], [4.697, 1.026, 1.428], [8.822, 2.53, 8.874], [7.979, 2.771, 1.072], [11.986, 7.751, 4.114], [4.428, 12.479, 4.029], [10.838, 3.464, 1.312]], "Sb": [[5.968, 6.125, 2.472], [8.372, 0.227, 5.572], [10.419, 4.377, 11.569], [1.145, 11.848, 9.065], [0.402, 11.897, 2.588], [6.996, 8.395, 11.698], [12.334, 2.734, 8.498], [5.266, 1.731, 5.298], [11.224, 12.276, 13.098], [5.511, 9.461, 4.373], [5.198, 0.882, 11.96], [4.51, 9.455, 0.603], [3.145, 1.851, 7.395], [6.504, 7.576, 6.944]], "Se": [[4.382, 7.468, 9.547], [1.49, 5.781, 2.4], [2.69, 7.332, 6.144], [6.824, 1.453, 8.203], [12.501, 12.167, 9.749], [9.197, 6.44, 12.848], [11.665, 5.694, 9.534], [6.783, 8.23, 0.306], [12.378, 5.134, 0.402], [2.831, 7.834, 13.34], [9.835, 3.058, 6.708], [12.267, 5.481, 4.706], [4.111, 3.848, 8.758], [7.412, 11.51, 8.496], [10.97, 9.049, 5.834], [13.957, 8.756, 3.16], [0.194, 10.592, 6.823], [7.543, 13.931, 11.671], [6.836, 5.005, 6.774], [4.472, 4.345, 3.986], [12.908, 2.519, 2.365], [10.328, 8.18, 2.264], [0.152, 2.765, 10.421], [6.917, 0.93, 2.129], [9.074, 4.163, 2.698], [1.01, 0.196, 1.598], [6.709, 3.779, 13.311], [3.75, 10.858, 7.961], [3.499, 0.633, 3.556], [12.87, 8.409, 13.496], [9.733, 13.253, 3.594], [5.417, 10.532, 11.669], [8.423, 8.163, 8.625], [6.207, 11.463, 2.809], [4.189, 13.614, 9.988], [8.198, 4.55, 10.091], [7.694, 8.023, 4.607], [11.9, 11.752, 1.513], [1.431, 10.73, 0.499], [2.702, 10.816, 4.134], [9.191, 10.813, 13.701], [10.032, 13.864, 7.493], [5.049, 13.173, 6.255], [0.736, 13.624, 11.901], [9.859, 2.049, 13.748], [1.545, 10.021, 10.854], [10.579, 1.681, 10.265], [4.359, 13.227, 13.919]]}}, "structure_relaxed_by_dft": {"cubic_cell_side_angstrom": 14.19, "positions_angstrom": {"As": [[7.19, 12.126, 6.209], [11.039, 9.095, 10.895], [11.267, 10.553, 8.868], [2.463, 2.827, 12.502], [4.139, 6.265, 12.28], [12.11, 13.705, 4.317], [12.215, 1.959, 4.671], [13.696, 0.694, 7.686], [0.172, 1.79, 12.654], [12.749, 10.423, 12.058], [8.969, 10.388, 11.51], [12.823, 8.966, 7.672], [0.273, 1.335, 5.497], [2.055, 5.063, 9.212], [4.853, 4.954, 0.204], [12.132, 13.181, 6.751], [0.192, 4.784, 7.469], [1.451, 3.479, 5.883], [4.043, 8.015, 2.77], [2.356, 3.721, 2.939], [1.867, 5.194, 11.844], [2.167, 7.479, 8.664], [3.373, 3.061, 0.686], [9.364, 5.372, 6.37]], "Ga": [[11.085, 7.104, 0.259], [2.421, 9.826, 6.389], [13.415, 4.906, 2.719], [6.724, 13.633, 9.585], [12.446, 9.446, 1.665], [3.889, 9.889, 10.141], [1.997, 13.075, 13.921], [9.612, 6.029, 8.725], [4.697, 1.037, 1.418], [8.934, 2.525, 9.021], [7.969, 2.903, 1.089], [12.152, 7.763, 4.237], [4.42, 12.591, 4.098], [10.894, 3.47, 1.361]], "Sb": [[5.946, 6.208, 2.381], [8.542, 0.239, 5.631], [10.442, 4.37, 11.875], [1.179, 12.011, 9.081], [0.42, 12.06, 2.526], [7.068, 8.48, 11.771], [12.408, 3.048, 8.699], [5.297, 1.792, 5.194], [11.239, 12.286, 13.299], [5.529, 9.528, 4.417], [5.267, 0.894, 12.041], [4.521, 9.523, 0.556], [3.172, 2.018, 7.345], [6.637, 7.662, 7.037]], "Se": [[4.373, 7.555, 9.617], [1.423, 5.81, 2.44], [2.569, 7.423, 6.288], [6.999, 1.436, 8.203], [12.698, 12.212, 9.894], [9.323, 6.521, 13.02], [11.815, 5.645, 9.691], [6.796, 8.248, 0.272], [12.463, 5.109, 0.434], [2.832, 7.897, 13.393], [10.108, 3.146, 6.921], [12.398, 5.45, 4.805], [4.143, 4.11, 8.541], [7.48, 11.644, 8.5], [11.132, 9.029, 6.002], [14.085, 8.819, 3.277], [0.176, 10.735, 6.862], [7.658, 14.164, 11.743], [6.991, 5.073, 6.885], [4.452, 4.386, 3.931], [12.949, 2.474, 2.423], [10.475, 8.167, 2.384], [0.267, 2.735, 10.437], [6.92, 1.051, 2.172], [9.137, 4.208, 2.734], [1.004, 0.191, 1.465], [6.712, 3.878, 13.448], [3.795, 10.996, 7.968], [3.487, 0.623, 3.555], [12.975, 8.492, 13.72], [9.888, 13.088, 3.826], [5.524, 10.617, 11.71], [8.533, 8.19, 8.775], [6.198, 11.555, 2.859], [4.332, 13.743, 10.061], [8.296, 4.538, 10.277], [7.735, 8.087, 4.653], [12.017, 11.822, 1.564], [1.481, 10.846, 0.47], [2.696, 10.918, 4.206], [9.278, 10.701, 13.849], [10.073, 13.962, 7.638], [5.106, 13.394, 6.28], [0.948, 13.813, 11.902], [9.845, 2.139, 13.863], [1.616, 10.205, 10.853], [10.789, 1.755, 10.379], [4.456, 13.377, 14.032]]}}, "run_times": ["melt and quench on a learned NEP in LAMMPS, and an anneal on PET-MAD-S 1.6, 6 runs (100 atoms): 1,082 to 1,178 s each on 4 vCPUs (AMD EPYC).", "r²SCAN+rVV10 relaxation in VASP, 6 runs (100 atoms): 430 to 1,835 s each on 16 vCPUs (AMD EPYC, Intel Xeon).", "r²SCAN response to a field in VASP, with no result: 70 s on 16 vCPUs (Intel Xeon).", "r²SCAN+rVV10 elastic constants in VASP, 6 runs (100 atoms): 543 to 880 s each on 16 vCPUs (Intel Xeon).", "HSE06 levels in VASP, 4 runs (100 atoms): 119 to 161 s each on 16 vCPUs (Intel Xeon).", "r²SCAN optical spectrum in VASP, 4 runs (100 atoms): 397 to 572 s each on 16 vCPUs (AMD EPYC, Intel Xeon).", "r²SCAN response to a field in VASP, 3 runs (100 atoms): 1,205 to 2,407 s each on 16 vCPUs (AMD EPYC, Intel Xeon).", "r²SCAN+rVV10 force constants in VASP, 3 runs (100 atoms): 407 to 481 s each on 16 vCPUs (AMD EPYC, Intel Xeon)."]}